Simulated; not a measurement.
{"formula": "SrClF", "space_group": "P4/nmm", "property": "doping limits", "method": {"name": "r²SCAN supercells of the charged native defects, at one k-point, corrected for their size, and set against HSE06's band edges", "program": "VASP 6.6.1, with our DFT code for the band edges and the permittivity, and pydefect 0.10.1 for the correction", "known_error": "Where two crystals' limits differed by 0.75 eV or more, the one with the lower value had reached the higher measured carrier density in 26 of 26 p-type pairs, mostly against three oxides, and 36 of 47 n-type ones, and in wide gaps the limits can be too hopeful by 0.7 eV or more."}, "notes": ["The limits are from vacancies of Sr, Cl and F; interstitial Sr, Cl and F; the antisites F on Sr, Cl on Sr, Sr on F and Sr on Cl. Net charges are in brackets, with any spin. With its electrons paired, each is taken at its usual charges, or, if it has none, at growing charges of both signs, up to one that is too great for it, and beyond 4 only as far as its ions' full charges lead. Unpaired electrons are tried where one of those states has a level for them. A listed state needn't be the defect's stable one anywhere in the gap, and at a high charge may include carriers that the host traps beside it. The supercell has 48 atoms, and its images lie 10.8 Å apart. There, at one mean-value k-point, away from Γ, VASP relaxed 77 defect structures with PBEsol, and then, with r²SCAN, each defect's best at each charge that it held. A relaxation stops, often at its first step in the second functional, once it is predicted to gain under 4 meV more in the first or 8 meV in the second, and that gain is counted. One that runs out of steps may have up to 50 meV left. The size correction (after Kumagai and Oba) uses a static permittivity of 8.1.", "The remaining notes are on the crystal's structure and ground state.", "The gap of a halide in r²SCAN is typically 25 to 35% too narrow, by our tests."], "caution": "Some of these results are doubtful; see the notes after them.", "values": {"host_band_gap_eV": 7.37, "p_type_limit_above_valence_band_eV": 0.56, "n_type_limit_below_conduction_band_eV": 0.09, "growth_for_these_limits": "the best for each doping", "are_only_lower_bounds": true}, "structure": {"origin_choice": 2, "cell": {"a": 4.124, "c": 6.98}, "sites": [["Sr", "2c", 0.25, 0.25, 0.2002], ["Cl", "2c", 0.25, 0.25, 0.6453], ["F", "2a", 0.75, 0.25, 0]], "relaxed_in": "r²SCAN", "starting_structure": "a measured one from the Crystallography Open Database"}, "ground_state": {"method": "r²SCAN", "program": "our DFT code", "energy_above_hull_meV_per_atom": 0, "magnetic_order": "none"}, "notes_on_the_results": {"notes": ["A limit is the Fermi level at which the first of these native defects costs nothing, and says nothing of whether a dopant dissolves or is shallow. The growth may be as rich in Cl and F as the element is at 0 K, and isn't limited by the hot gas.", "Aligned by the mean electrostatic potential, HSE06's valence-band top lies 0.60 eV below r²SCAN's, and its conduction-band bottom 0.26 eV above r²SCAN's, whose gap is 6.51 eV with the supercell's settings. The chemical potentials are bounded by the crystal's competing phases, calculated in our DFT code with r²SCAN at 0 K. Any lower form of its own formula is ignored.", "p-type limit: 0.56 eV, counted from the valence-band top into the gap. With the Fermi level there, the Cl vacancy (+) costs nothing. This is in the growth that favours p-type doping most, with chemical potentials, counted from the elements at 0 K, of −8.97 eV for Sr, 0.00 eV for Cl and −1.86 eV for F, in equilibrium with Cl₂ and solid Sr₇Cl₂F₁₂ (structure by analogy).", "In that growth, with the Fermi level at the valence-band top, the formation energies, in the order in which the donors would pin it, are −0.56 eV for the Cl vacancy (+), −0.26 eV for the F vacancy (+), −0.03 eV for interstitial F (+), 0.18 eV for interstitial Cl (+), 0.98 eV for Sr on Cl (3+), 2.25 eV for Sr on Cl (4+, spin 1/2), 2.75 eV for Sr on F (3+), 3.29 eV for interstitial Sr (2+), 2.06 eV for Cl on Sr (+, spin 1), 6.33 eV for Sr on Cl (2+, spin 1/2), 7.89 eV for Sr on F (2+, spin 1/2), 4.21 eV for F on Sr (+, spin 2), 9.09 eV for interstitial Sr (+, spin 1/2), 11.62 eV for Sr on Cl (+) and 13.45 eV for Sr on F (+). Where a defect costs more at a greater charge, by these energies it never takes that charge with the Fermi level in the gap. For Cl on Sr (3+) there is only a rough estimate from PBEsol, by which it would pin the Fermi level later. Around the Cl vacancy (+), its 5 nearest Sr (at first 3.11 Å away) move about 0.15 Å outwards, its 4 nearest F (at first 3.22 Å away) move about 0.15 Å inwards, and its 4 nearest Cl (at first 3.55 Å away) move about 0.2 Å inwards.", "n-type limit: 0.09 eV, counted from the conduction-band bottom into the gap. With the Fermi level there, the Sr vacancy (2−) costs nothing. This is in the growth that favours n-type doping most, with chemical potentials, counted from the elements at 0 K, of 0.00 eV for Sr, −4.28 eV for Cl and −6.55 eV for F, in equilibrium with elemental Sr and solid SrCl₂ from the Materials Project.", "In that growth, with the Fermi level at the conduction-band bottom, the formation energies, in the order in which the acceptors would pin it, are −0.17 eV for the Sr vacancy (2−), −0.08 eV for the Cl vacancy (−), −0.06 eV for the F vacancy (−), 1.58 eV for F on Sr (3−), 2.24 eV for Cl on Sr (3−), 1.12 eV for interstitial F (−), 2.21 eV for interstitial Cl (−), 7.17 eV for Sr on Cl (3−), 5.43 eV for Cl on Sr (2−, spin 1/2), 6.22 eV for F on Sr (2−, spin 1/2), 4.61 eV for Sr on Cl (−, spin 1), 6.13 eV for Sr on F (−, spin 1), 6.49 eV for the Sr vacancy (−, spin 1/2), 9.85 eV for Cl on Sr (−) and 11.42 eV for F on Sr (−). Where a defect costs more at a greater charge, by these energies it never takes that charge with the Fermi level in the gap. For Sr on F (3−) and Sr on F (2−) there is only a rough estimate from PBEsol, by which each would pin the Fermi level later. Around the Sr vacancy (2−), its 4 nearest F (at first 2.49 Å away) move about 0.2 Å outwards.", "HSE06 often falls short in a gap this wide. DD-RSH-CAM, a hybrid whose exact exchange follows the crystal's screening in r²SCAN, puts the band edges 9.4 eV apart, by our DFT code and without spin–orbit coupling. With its edges in place of HSE06's, the same defects would give a p-type limit of 1.90 eV and an n-type limit of 0.80 eV. In our tests on four oxides and nitrides, published n-type limits lay within about 0.2 eV of DD-RSH-CAM's, and three p-type ones between the two hybrids'.", "The Cl vacancy (2+), interstitial F (2+), F on Sr (3+) and Cl on Sr (2+) are left out, since each doesn't hold that charge here, and takes electrons from the valence band or from distant atoms. Sr on Cl (2−) and Sr on Cl (4−) are left out, since each doesn't hold that charge here, and gives electrons to the conduction band or to distant atoms. F on Sr (2+) is left out, since it gave no energy, so a limit may in truth lie deeper in the gap. Whether a defect holds a charge was tested only in PBEsol or r²SCAN, so a state that is left out might be held with the Fermi level between r²SCAN's band edge and HSE06's. Both limits lie beyond r²SCAN's own band edges, so such a state could pin the Fermi level sooner. A hole or an electron in a wide orbital that is made of a band's own states is taken to move with that band's edge from r²SCAN to HSE06. The formation energies above include that change, which is 0.60 eV for Sr on Cl (4+, spin 1/2), 0.60 eV for the Sr vacancy (−, spin 1/2) and 0.51 eV for Sr on Cl (3−).", "A self-trapped hole in the perfect crystal, which isn't counted here, costs nothing with the Fermi level 1.19 eV above the valence-band top, so by this method it pins the Fermi level there first."]}, "run_times": {"this_property": ["Our DFT code, r²SCAN single point (6 atoms, 72 k-points): 8 s on 4 vCPUs (Intel Xeon).", "Our DFT code, HSE06 single point (6 atoms, 75 k-points): 8 s on 16 vCPUs (Intel Xeon).", "Our DFT code, r²SCAN single point with band energies (6 atoms, 245 k-points, bands at 4 k-points): 9 s on 4 vCPUs (Intel Xeon).", "Our DFT code, r²SCAN DFPT Γ-point phonons, permittivity and Born charges with their ground state (6 atoms, 72 k-points, further k-points of its own for the field's response): 15 s on 4 vCPUs (AMD EPYC).", "pydefect, finite-size charge corrections, 113 runs: 2 to 3 s each on 4 vCPUs (AMD EPYC), summing to 4.6 min.", "Our DFT code, r²SCAN DFPT permittivity and Born charges with their ground state (6 atoms, 72 k-points, further k-points of its own for the field's response): 10 s on 4 vCPUs (AMD EPYC).", "Our DFT code, RPA@r²SCAN dielectric matrix at one q-point with its ground state (6 atoms, 4 k-points, 1,065 empty bands, 150 eV screening cutoff): 6 s on 16 vCPUs (AMD EPYC).", "Our DFT code, DD-RSH-CAM single point (6 atoms, 75 k-points): 10 s on 16 vCPUs (Intel Xeon).", "Its runs, timed or not, include those on the perfect crystal, and any on an element, but not those behind its hull of competing phases."]}}